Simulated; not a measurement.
{"molecule": "Zr(NMe2)3(SMe)", "what": "The cross section and rate for the ionisation of tris(dimethylamido)(methanethiolato)zirconium by electrons, with its polarisability, in the gas", "formula": "C7H21N3SZr", "ligands": {"NMe2": "dimethylamido", "SMe": "methanethiolato"}, "about": "Each species is calculated as one molecule in vacuum, in its lowest form found. Molecules are chosen to fill series, and some have never been made.", "series": ["The ions of M(NMe2)3(SMe), in the gas", "The ions of Zr(SMe)X3, in the gas", "The ions of Zr(NMe2)3X, in the gas", "The ions of Zr(NMe2)₄₋ₙ(SMe)ₙ, in the gas"], "method": {"structure": "The lowest form found of the neutral, a singlet, from starts that the learned potential OrbMol-v2 proposed. It was relaxed in ωB97X-D3(BJ), in PySCF.", "cross_section": "The binary-encounter-Bethe (BEB) model of Kim and Rudd (Phys. Rev. A 50, 3954), a formula with no fitted constant, on the binding and kinetic energies of Hartree–Fock orbitals from PySCF 2.15.1. Those are in def2-TZVP. The level with the largest share (47%) of the orbital that ωB97X-D3(BJ)'s ion lacks is moved to ωB97M-V's vertical ionisation energy, as is any that lies above that, and the others keep Hartree–Fock's energies, which are often too deep. The rates depend strongly on those levels, so they're rougher than the peak. It's the total over all the ions that a collision gives, but leaves out excitation followed by autoionisation. Orbitals of like energies are listed together. Atoms beyond Ne have that basis uncontracted, and SBKJC core potentials, after Huo and Kim (Chem. Phys. Lett. 319, 576). Ionisation from those cores is left out.", "on_G₀W₀'s_levels": "The same sum, on ωB97X-D3(BJ)'s orbitals in that basis, with their binding energies from PySCF's G₀W₀ (density-fitted, by analytic continuation), and with no level moved. Each estimates a band of the photoelectron spectrum, without spin–orbit coupling, though beyond about 20 eV a real band often breaks up into satellites. Levels that DFT puts deeper than 40 eV only keep DFT's energies, and are marked so. A level's make-up is Löwdin's, in the free atoms' orbitals.", "dipole_and_polarisability": "ωB97M-V without its VV10 term, in PySCF, with all electrons in x2c-TZVPPall and diffuse functions. The polarisability is the electronic part alone, from the dipole in small static fields."}, "checks_against_measurements": ["On 1 measured peak cross section of a transition metal's compound, BEB on Hartree–Fock's levels is off by 0.30 Å² (2.0%), but that is too few to judge. BEB on G₀W₀'s levels is off by 9.7%.", "The rates, and the cross sections away from the peak, aren't checked.", "On 23 measured first photoelectron bands of transition metals' compounds (mostly closed shells), G₀W₀ is off by a mean of 0.25 eV (2.6%) and at most 0.7 eV, which passes the limit of 5% that was set beforehand. Their deeper levels aren't checked.", "On 16 measured polarisabilities (of hydrides, halides, three metallocenes and OsO4), ωB97M-V is off by a mean of 0.31 Å³ (3.6%), which passes the limit of 6% that was set beforehand, as do its trends. It had no case like this one, so this counts as unchecked."], "vertical_ionisation_energy_eV": {"ωB97M-V": 7.85, "PBE0-D3(BJ)": 7.38, "r²SCAN-D4": 7.1, "B2GP-PLYP-D3(BJ)": 7.81}, "Hartree–Fock_orbitals_[binding_eV,kinetic_eV,electrons]": [[8.7, 24.4, 2, "moved to the ionisation energy"], [9.2, 35.8, 2], [9.5, 39.3, 2], [9.6, 34.8, 2], [10.0, 26.0, 2], [12.1, 41.9, 2], [12.5, 40.0, 4], [12.8, 29.0, 2], [14.0, 33.4, 6], [14.7, 27.4, 6], [15.5, 25.4, 4], [16.3, 33.5, 6], [16.9, 27.5, 10], [17.4, 27.6, 2], [22.0, 22.7, 2], [22.4, 39.6, 6], [25.9, 36.7, 6], [27.1, 25.5, 2], [31.8, 47.2, 6], [41.3, 40.3, 6], [68.4, 27.7, 2], [306.2, 436.0, 14], [422.5, 601.9, 6]], "BEB_cross_section_Å²": {"8 eV": 0.0402, "10 eV": 0.83, "12 eV": 2.5, "15 eV": 5.61, "20 eV": 12.7, "30 eV": 23.3, "50 eV": 32.0, "70 eV": 33.9, "100 eV": 33.0, "200 eV": 26.1, "500 eV": 15.2, "1000 eV": 9.23}, "its_peak": {"eV": 74, "Å²": 33.9}, "BEB_rate_coefficient_for_Maxwellian_electrons_m³_per_s": {"kT = 2 eV": {"value": 1.3e-15, "with_the_methods'_highest_and_lowest_ionisation_energies": [1.3e-15, 1.7e-15]}, "kT = 3 eV": {"value": 8.6e-15, "with_the_methods'_highest_and_lowest_ionisation_energies": [8.6e-15, 1e-14]}, "kT = 5 eV": {"value": 4.9e-14, "with_the_methods'_highest_and_lowest_ionisation_energies": [4.9e-14, 5.3e-14]}, "kT = 10 eV": {"value": 2.4e-13, "with_the_methods'_highest_and_lowest_ionisation_energies": [2.4e-13, 2.5e-13]}}, "on_G₀W₀'s_levels": {"G₀W₀_levels_[binding_eV,kinetic_eV,electrons,make-up]": [[8.0, 27.9, 2, "60% S 3p, 26% N 2p"], [8.2, 37.6, 2, "59% N 2p"], [8.5, 40.2, 2, "62% N 2p"], [8.7, 33.0, 2, "40% N 2p, 26% S 3p"], [9.1, 25.9, 2, "59% S 3p"], [10.9, 43.6, 2, "47% N 2p, 20% C 2p"], [11.2, 43.1, 4, "40% N 2p"], [11.8, 26.5, 2, "42% S 3p, 32% C 2p"], [13.1, 33.7, 6, "52% C 2p, 33% H 1s"], [13.8, 28.1, 6, "59% C 2p, 38% H 1s"], [14.3, 25.7, 4, "57% C 2p, 32% H 1s"], [15.0, 34.0, 6, "49% C 2p, 26% N 2p"], [15.4, 28.1, 10, "50% C 2p, 24% H 1s"], [15.9, 27.5, 2, "48% C 2p, 23% H 1s"], [19.0, 26.1, 2, "38% S 3s"], [19.7, 39.8, 6, "31% H 1s, 22% C 2p"], [22.8, 38.0, 6, "47% C 2s, 31% H 1s"], [23.2, 25.7, 2, "38% C 2s, 28% S 3s"], [27.0, 47.8, 6, "40% N 2s, 27% C 2s"], [35.8, 40.1, 6, "94% Zr 4p"], [59.9, 27.7, 2, "95% Zr 4s", "DFT's"], [280.1, 435.5, 14, "99% C 1s", "DFT's"], [391.5, 601.4, 6, "100% N 1s", "DFT's"]], "BEB_cross_section_Å²": {"8 eV": 0.00894, "10 eV": 1.53, "12 eV": 3.72, "15 eV": 7.88, "20 eV": 16.6, "30 eV": 28.6, "50 eV": 37.8, "70 eV": 39.4, "100 eV": 37.9, "200 eV": 29.6, "500 eV": 17.1, "1000 eV": 10.3}, "its_peak": {"eV": 70, "Å²": 39.4}, "BEB_rate_coefficient_for_Maxwellian_electrons_m³_per_s": {"kT = 2 eV": 1.9e-15, "kT = 3 eV": 1.2e-14, "kT = 5 eV": 6.5e-14, "kT = 10 eV": 3e-13}, "agreement": "Its first level, at 7.96 eV, is 1% above ωB97M-V's vertical ionisation energy. Its peak is 16% above that on Hartree–Fock's levels, and its rate at kT = 3 eV is 41% above theirs."}, "in_ωB97M-V": {"dipole_moment_D": 2.56, "mean_polarisability_Å³": 27.6}, "atoms_in_ωB97X-D3(BJ)_Å": "Zr 0.000 0.000 0.000; C 0.786 2.368 1.511; N 0.291 1.997 0.199; C -0.005 3.129 -0.650; H 0.986 1.465 2.120; H 0.058 2.980 2.077; H 1.737 2.933 1.453; H 0.896 3.744 -0.840; H -0.385 2.785 -1.625; H -0.770 3.793 -0.200; C -2.150 0.273 -1.856; N -0.867 -0.403 -1.776; C -0.560 -1.230 -2.920; H -2.331 0.871 -0.939; H -2.202 0.973 -2.712; H -2.992 -0.439 -1.939; H 0.417 -1.719 -2.783; H -0.512 -0.636 -3.853; H -1.321 -2.021 -3.069; C 1.664 -2.375 0.077; N 1.788 -0.933 0.189; C 3.129 -0.483 0.485; H 0.615 -2.659 -0.133; H 1.951 -2.892 1.013; H 2.286 -2.785 -0.743; H 3.500 -0.898 1.444; H 3.154 0.616 0.557; H 3.847 -0.784 -0.302; C -0.353 -0.876 3.180; S -1.505 -0.883 1.768; H -0.625 -1.693 3.862; H -0.418 0.072 3.733; H 0.689 -1.034 2.860", "run_times": ["ωB97X-D3(BJ) relaxations of a neutral species, with its vibrations, and its single points in four functionals and with spin–orbit coupling, and its ions at that structure, its Hartree–Fock orbitals and its dipole in small fields, in PySCF (33 atoms): 2,171 s on 16 vCPUs (AMD EPYC).", "ωB97X-D3(BJ) single points of a neutral and its cation, with the neutral's Hartree–Fock orbitals and G0W0 levels, in PySCF (33 atoms): 843 s on 16 vCPUs (AMD EPYC)."]}